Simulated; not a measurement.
{"formula": "CaZnSiO4·H2O", "space_group": "Cc", "property": "shifts of the vibrations at Γ with pressure", "method": {"name": "harmonic modes at Γ, from force constants by perturbation theory in r²SCAN, in cells with 2% less and more volume, with the shape and atoms relaxed", "program": "The DFT code, with our own scripts for the modes and their slopes", "known_error": "In our tests on 14 insulators without moments, half of 62 measured slopes, all under 10 cm⁻¹ per GPa, were met within 0.4, and nine in ten within 1.1."}, "notes": ["A Grüneisen parameter is −d ln ν/d ln V, and a slope is that times the frequency over the bulk modulus, both at zero pressure and 0 K.", "In our tests, two codes' Grüneisen parameters differed by up to 0.15 for lines above 170 cm⁻¹, and mostly by up to 0.4 for those from 90 to 150, and none under 90 was compared. For a line near 90 cm⁻¹ that pressure softens fast, they were −5.9 and −4.4.", "Polar modes are taken at their transverse frequencies.", "The cell's angles change too, so the axes' changes needn't add up to the volume's.", "The remaining notes are on the crystal's structure and ground state.", "The gap in r²SCAN is typically 20 to 30% too narrow, by our tests."], "structure": {"cell": {"a": 5.111, "b": 15.859, "c": 5.413, "beta": 103.27}, "sites": [["Ca", "4a", 0, 0.0726, 0], ["Zn", "4a", 0.1545, 0.2495, 0.3603], ["H", "4a", 0.2994, 0.0826, 0.5793], ["H", "4a", 0.4717, 0.0125, 0.7533], ["Si", "4a", 0.1647, 0.3619, 0.8788], ["O", "4a", 0.2563, 0.4547, 0.8063], ["O", "4a", 0.2809, 0.3405, 0.1774], ["O", "4a", 0.293, 0.0418, 0.7153], ["O", "4a", 0.2911, 0.2927, 0.7068], ["O", "4a", 0.3365, 0.1438, 0.3112]], "relaxed_in": "r²SCAN", "starting_structure": "a measured one from the Crystallography Open Database"}, "values": {"highest_mode_slope_cm-1_per_GPa": -14.0, "highest_mode_gruneisen_parameter": -0.4, "least_gruneisen_parameter_of_modes_from_50_cm-1": -1.5, "modes": [{"frequency_cm-1": 96, "symmetry": "A″", "allowed_in": "Raman and infrared", "gruneisen_parameter": -1.5, "slope_cm-1_per_GPa": -1.5, "kinetic_energy_and_motion": "Zn 68%, O 26%"}, {"frequency_cm-1": 113, "symmetry": "A′", "allowed_in": "Raman and infrared", "gruneisen_parameter": -0.8, "slope_cm-1_per_GPa": -1.0, "kinetic_energy_and_motion": "O 50%, Zn 32%, Ca 15%"}, {"frequency_cm-1": 130, "symmetry": "A″", "allowed_in": "Raman and infrared", "gruneisen_parameter": 0.1, "slope_cm-1_per_GPa": 0.1, "kinetic_energy_and_motion": "O 46%, Zn 31%"}, {"frequency_cm-1": 132, "symmetry": "A′", "allowed_in": "Raman and infrared", "gruneisen_parameter": 0.0, "slope_cm-1_per_GPa": 0.0, "kinetic_energy_and_motion": "Zn 56%, O 26%, Ca 16%"}, {"frequency_cm-1": 145, "symmetry": "A′", "allowed_in": "Raman and infrared", "gruneisen_parameter": 0.7, "slope_cm-1_per_GPa": 1.0, "kinetic_energy_and_motion": "Zn 43%, O 36%, Ca 17%"}, {"frequency_cm-1": 157, "symmetry": "A″", "allowed_in": "Raman and infrared", "gruneisen_parameter": 0.8, "slope_cm-1_per_GPa": 1.3, "kinetic_energy_and_motion": "O 44%, Ca 40%"}, {"frequency_cm-1": 174, "symmetry": "A′", "allowed_in": "Raman and infrared", "gruneisen_parameter": -0.11, "slope_cm-1_per_GPa": -0.2, "kinetic_energy_and_motion": "O 48%, Zn 35%"}, {"frequency_cm-1": 175, "symmetry": "A″", "allowed_in": "Raman and infrared", "gruneisen_parameter": 0.31, "slope_cm-1_per_GPa": 0.6, "kinetic_energy_and_motion": "O 57%, Ca 31%"}, {"frequency_cm-1": 202, "symmetry": "A″", "allowed_in": "Raman and infrared", "gruneisen_parameter": 1.6, "slope_cm-1_per_GPa": 3.4, "kinetic_energy_and_motion": "Ca 47%, O 34%"}, {"frequency_cm-1": 209, "symmetry": "A′", "allowed_in": "Raman and infrared", "gruneisen_parameter": 1.82, "slope_cm-1_per_GPa": 4.0, "kinetic_energy_and_motion": "O 74%"}, {"frequency_cm-1": 213, "symmetry": "A″", "allowed_in": "Raman and infrared", "gruneisen_parameter": 0.42, "slope_cm-1_per_GPa": 0.9, "kinetic_energy_and_motion": "O 57%, Zn 25%"}, {"frequency_cm-1": 221, "symmetry": "A′", "allowed_in": "Raman and infrared", "gruneisen_parameter": 1.36, "slope_cm-1_per_GPa": 3.2, "kinetic_energy_and_motion": "O 48%, Ca 43%"}, {"frequency_cm-1": 226, "symmetry": "A′", "allowed_in": "Raman and infrared", "gruneisen_parameter": 1.62, "slope_cm-1_per_GPa": 3.8, "kinetic_energy_and_motion": "O 62%, Ca 15%"}, {"frequency_cm-1": 230, "symmetry": "A″", "allowed_in": "Raman and infrared", "gruneisen_parameter": 1.14, "slope_cm-1_per_GPa": 2.8, "kinetic_energy_and_motion": "Ca 38%, Zn 33%, O 27%"}, {"frequency_cm-1": 238, "symmetry": "A″", "allowed_in": "Raman and infrared", "gruneisen_parameter": 2.23, "slope_cm-1_per_GPa": 5.6, "kinetic_energy_and_motion": "O 79%; shifts H₂O groups"}, {"frequency_cm-1": 244, "symmetry": "A′", "allowed_in": "Raman and infrared", "gruneisen_parameter": 1.07, "slope_cm-1_per_GPa": 2.7, "kinetic_energy_and_motion": "O 54%, Ca 33%"}, {"frequency_cm-1": 254, "symmetry": "A′", "allowed_in": "Raman and infrared", "gruneisen_parameter": 1.65, "slope_cm-1_per_GPa": 4.4, "kinetic_energy_and_motion": "O 74%, Ca 17%; shifts H₂O groups"}, {"frequency_cm-1": 257, "symmetry": "A″", "allowed_in": "Raman and infrared", "gruneisen_parameter": 1.59, "slope_cm-1_per_GPa": 4.3, "kinetic_energy_and_motion": "O 76%, Zn 17%"}, {"frequency_cm-1": 269, "symmetry": "A″", "allowed_in": "Raman and infrared", "gruneisen_parameter": 0.9, "slope_cm-1_per_GPa": 2.5, "kinetic_energy_and_motion": "O 62%, Ca 32%"}, {"frequency_cm-1": 282, "symmetry": "A′", "allowed_in": "Raman and infrared", "gruneisen_parameter": 1.52, "slope_cm-1_per_GPa": 4.5, "kinetic_energy_and_motion": "O 45%, Ca 36%"}, {"frequency_cm-1": 292, "symmetry": "A″", "allowed_in": "Raman and infrared", "gruneisen_parameter": 1.18, "slope_cm-1_per_GPa": 3.6, "kinetic_energy_and_motion": "O 40%, Zn 33%, Ca 22%"}, {"frequency_cm-1": 315, "symmetry": "A″", "allowed_in": "Raman and infrared", "gruneisen_parameter": 2.13, "slope_cm-1_per_GPa": 7.1, "kinetic_energy_and_motion": "O 76%; shifts H₂O groups"}, {"frequency_cm-1": 325, "symmetry": "A′", "allowed_in": "Raman and infrared", "gruneisen_parameter": 1.47, "slope_cm-1_per_GPa": 5.0, "kinetic_energy_and_motion": "O 62%, Si 18%"}, {"frequency_cm-1": 344, "symmetry": "A′", "allowed_in": "Raman and infrared", "gruneisen_parameter": 1.26, "slope_cm-1_per_GPa": 4.6, "kinetic_energy_and_motion": "O 68%, Ca 16%"}, {"frequency_cm-1": 351, "symmetry": "A″", "allowed_in": "Raman and infrared", "gruneisen_parameter": 1.06, "slope_cm-1_per_GPa": 3.9, "kinetic_energy_and_motion": "O 70%, Si 15%"}, {"frequency_cm-1": 356, "symmetry": "A′", "allowed_in": "Raman and infrared", "gruneisen_parameter": 2.14, "slope_cm-1_per_GPa": 8.0, "kinetic_energy_and_motion": "O 74%; shifts H₂O groups"}, {"frequency_cm-1": 387, "symmetry": "A″", "allowed_in": "Raman and infrared", "gruneisen_parameter": 1.22, "slope_cm-1_per_GPa": 5.0, "kinetic_energy_and_motion": "O 64%"}, {"frequency_cm-1": 393, "symmetry": "A′", "allowed_in": "Raman and infrared", "gruneisen_parameter": 0.6, "slope_cm-1_per_GPa": 2.5, "kinetic_energy_and_motion": "O 82%, Si 16%; bends SiO₄ groups"}, {"frequency_cm-1": 405, "symmetry": "A″", "allowed_in": "Raman and infrared", "gruneisen_parameter": 1.49, "slope_cm-1_per_GPa": 6.3, "kinetic_energy_and_motion": "O 81%"}, {"frequency_cm-1": 469, "symmetry": "A′", "allowed_in": "Raman and infrared", "gruneisen_parameter": 1.18, "slope_cm-1_per_GPa": 5.8, "kinetic_energy_and_motion": "O 89%; bends SiO₄ groups"}, {"frequency_cm-1": 477, "symmetry": "A″", "allowed_in": "Raman and infrared", "gruneisen_parameter": 1.06, "slope_cm-1_per_GPa": 5.3, "kinetic_energy_and_motion": "O 90%; bends SiO₄ groups"}, {"frequency_cm-1": 503, "symmetry": "A′", "allowed_in": "Raman and infrared", "gruneisen_parameter": 0.35, "slope_cm-1_per_GPa": 1.8, "kinetic_energy_and_motion": "O 66%, Si 31%; bends SiO₄ groups"}, {"frequency_cm-1": 518, "symmetry": "A″", "allowed_in": "Raman and infrared", "gruneisen_parameter": 0.39, "slope_cm-1_per_GPa": 2.1, "kinetic_energy_and_motion": "O 68%, Si 28%; bends SiO₄ groups"}, {"frequency_cm-1": 528, "symmetry": "A″", "allowed_in": "Raman and infrared", "gruneisen_parameter": 0.46, "slope_cm-1_per_GPa": 2.6, "kinetic_energy_and_motion": "O 79%, Si 17%; bends SiO₄ groups"}, {"frequency_cm-1": 554, "symmetry": "A′", "allowed_in": "Raman and infrared", "gruneisen_parameter": 0.64, "slope_cm-1_per_GPa": 3.7, "kinetic_energy_and_motion": "O 86%; bends SiO₄ groups"}, {"frequency_cm-1": 566, "symmetry": "A′", "allowed_in": "Raman and infrared", "gruneisen_parameter": 0.84, "slope_cm-1_per_GPa": 5.0, "kinetic_energy_and_motion": "O 76%, Si 17%; bends SiO₄ groups"}, {"frequency_cm-1": 579, "symmetry": "A″", "allowed_in": "Raman and infrared", "gruneisen_parameter": 0.8, "slope_cm-1_per_GPa": 4.9, "kinetic_energy_and_motion": "O 81%, Si 18%; bends SiO₄ groups"}, {"frequency_cm-1": 791, "symmetry": "A′", "allowed_in": "Raman and infrared", "gruneisen_parameter": 1.09, "slope_cm-1_per_GPa": 9.1, "kinetic_energy_and_motion": "H 85%; turns H₂O groups"}, {"frequency_cm-1": 797, "symmetry": "A″", "allowed_in": "Raman and infrared", "gruneisen_parameter": 0.83, "slope_cm-1_per_GPa": 6.9, "kinetic_energy_and_motion": "H 92%; turns H₂O groups"}, {"frequency_cm-1": 824, "symmetry": "A′", "allowed_in": "Raman and infrared", "gruneisen_parameter": 0.73, "slope_cm-1_per_GPa": 6.4, "kinetic_energy_and_motion": "H 66%, O 23%; turns H₂O groups"}, {"frequency_cm-1": 837, "symmetry": "A″", "allowed_in": "Raman and infrared", "gruneisen_parameter": 0.88, "slope_cm-1_per_GPa": 7.7, "kinetic_energy_and_motion": "O 61%, H 21%, Si 18%; stretches Si–O"}, {"frequency_cm-1": 847, "symmetry": "A′", "allowed_in": "Raman and infrared", "gruneisen_parameter": 0.75, "slope_cm-1_per_GPa": 6.7, "kinetic_energy_and_motion": "O 54%, H 33%; stretches Si–O"}, {"frequency_cm-1": 853, "symmetry": "A″", "allowed_in": "Raman and infrared", "gruneisen_parameter": 0.97, "slope_cm-1_per_GPa": 8.7, "kinetic_energy_and_motion": "H 71%, O 21%; turns H₂O groups"}, {"frequency_cm-1": 867, "symmetry": "A″", "allowed_in": "Raman and infrared", "gruneisen_parameter": 0.59, "slope_cm-1_per_GPa": 5.4, "kinetic_energy_and_motion": "O 81%, Si 17%; stretches Si–O"}, {"frequency_cm-1": 870, "symmetry": "A′", "allowed_in": "Raman and infrared", "gruneisen_parameter": 0.61, "slope_cm-1_per_GPa": 5.5, "kinetic_energy_and_motion": "O 75%, Si 20%; stretches Si–O"}, {"frequency_cm-1": 904, "symmetry": "A′", "allowed_in": "Raman and infrared", "gruneisen_parameter": 0.68, "slope_cm-1_per_GPa": 6.5, "kinetic_energy_and_motion": "O 57%, Si 35%; stretches Si–O antisymmetrically"}, {"frequency_cm-1": 921, "symmetry": "A″", "allowed_in": "Raman and infrared", "gruneisen_parameter": 0.6, "slope_cm-1_per_GPa": 5.8, "kinetic_energy_and_motion": "O 58%, Si 37%; stretches Si–O antisymmetrically"}, {"frequency_cm-1": 948, "symmetry": "A″", "allowed_in": "Raman and infrared", "gruneisen_parameter": 0.65, "slope_cm-1_per_GPa": 6.4, "kinetic_energy_and_motion": "O 55%, Si 41%; stretches Si–O antisymmetrically"}, {"frequency_cm-1": 963, "symmetry": "A′", "allowed_in": "Raman and infrared", "gruneisen_parameter": 0.92, "slope_cm-1_per_GPa": 9.3, "kinetic_energy_and_motion": "H 78%; turns H₂O groups"}, {"frequency_cm-1": 974, "symmetry": "A′", "allowed_in": "Raman and infrared", "gruneisen_parameter": 0.58, "slope_cm-1_per_GPa": 5.9, "kinetic_energy_and_motion": "O 51%, Si 38%; stretches Si–O antisymmetrically"}, {"frequency_cm-1": 1009, "symmetry": "A″", "allowed_in": "Raman and infrared", "gruneisen_parameter": 0.83, "slope_cm-1_per_GPa": 8.8, "kinetic_energy_and_motion": "H 92%; turns H₂O groups"}, {"frequency_cm-1": 1661, "symmetry": "A′", "allowed_in": "Raman and infrared", "gruneisen_parameter": 0.02, "slope_cm-1_per_GPa": 0.4, "kinetic_energy_and_motion": "H 94%; bends H₂O groups"}, {"frequency_cm-1": 1703, "symmetry": "A″", "allowed_in": "Raman and infrared", "gruneisen_parameter": 0.03, "slope_cm-1_per_GPa": 0.6, "kinetic_energy_and_motion": "H 94%; bends H₂O groups"}, {"frequency_cm-1": 2990, "symmetry": "A′", "allowed_in": "Raman and infrared", "gruneisen_parameter": -0.74, "slope_cm-1_per_GPa": -23.1, "kinetic_energy_and_motion": "H 93%; stretches O–H"}, {"frequency_cm-1": 2995, "symmetry": "A″", "allowed_in": "Raman and infrared", "gruneisen_parameter": -0.71, "slope_cm-1_per_GPa": -22.5, "kinetic_energy_and_motion": "H 93%; stretches O–H"}, {"frequency_cm-1": 3300, "symmetry": "A″", "allowed_in": "Raman and infrared", "gruneisen_parameter": -0.41, "slope_cm-1_per_GPa": -14.3, "kinetic_energy_and_motion": "H 94%; stretches O–H"}, {"frequency_cm-1": 3308, "symmetry": "A′", "allowed_in": "Raman and infrared", "gruneisen_parameter": -0.4, "slope_cm-1_per_GPa": -14.0, "kinetic_energy_and_motion": "H 94%; stretches O–H"}], "bulk_modulus_GPa": 95, "percent_change_of_axes_for_1_percent_of_volume": {"a": 0.37, "b": 0.43, "c": 0.21}}, "ground_state": {"method": "r²SCAN", "program": "dft", "energy_above_hull_meV_per_atom": 0, "magnetic_order": "none"}, "notes_on_the_results": {"notes": ["A separate calculation of its harmonic spectrum, by frozen waves, found no imaginary mode at its own wavevectors."]}, "run_times": {"this_property": ["r²SCAN relaxation in a fixed cell, 7 runs (20 atoms, 216 k-points): from 25 s (2 steps) to 49 s (5 steps) on 16 vCPUs (AMD EPYC), summing to 4.4 min.", "r²SCAN DFPT Γ-point phonons with their ground state, 3 runs (20 atoms, 48 k-points): 32 to 58 s each on 16 vCPUs (Intel Xeon), summing to 2.1 min.", "Together these used 1.7 vCPU-hours."]}}